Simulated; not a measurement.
{"material": "amorphous SiO₂/largely crystalline HfO₂ with an oxide layer of 75% Dy and 25% Ba", "family": "dipole layers between amorphous silica and largely crystalline hafnia", "design": {"dopant": "Dy", "codopant": "Ba", "share": 25}, "added_cations_1e14_per_cm2": {"Ba": 1.81, "Dy": 5.44}, "method": "Learned potentials made this structure. NEP89 quenched the two films, and PET-MAD relaxed them, and then, with every mass set to 25 u, melted the middle of the stack at 5000 K, held it at 3200 K for 4.5 ps, cooled it to 1400 K in 9 ps and then to 100 K, and relaxed it. r²SCAN in our DFT code at 500 eV (PAW, Γ point, dipole correction) then relaxed it for up to 12 steps, towards 0.12 eV/Å. Atoms tagged 0 stayed where the potentials put them, and those tagged 2 moved as one body. The undoped stacks' and crystalline oxides' values were calculated beforehand in our DFT code, with the same PAW files. A threshold shift is the vacuum step of a blank, which is the same stack with a layer of HfO₂, less this stack's. The learned potential is poor for open 4f shells, so it melted Y in place of Dy, and only the DFT relaxation tells the two apart. There Dy is trivalent, with its 4f electrons held in the core, so their levels are left out of the gap.", "check_against_measurements": {"summary": "This method missed its check against measured shifts twice. At first, against the stack with no layer, only three of La, Al, Y, Mg and Sc had the right sign, where four were asked. The blank was brought in after that, and Ti, Ta, Sr and three lanthanides were tried, the last with Y standing in for them in the melt. Differences between layers were then 0.32 V off (root mean square), where 0.25 was allowed and predicting no change gives 0.44. Against the blank, ten of the 11 shifts were too negative, and two of the three measured as positive weren't reproduced. The most negative shift was about twice the largest reported for it, and for the four new elements with negative measured shifts, differences were no better than predicting none. So the check supports a large change's direction, and not its size. Most measured doses are unknown, and two values are inferred from abstracts. The other elements, and the gap, thickness and energy, are unchecked.", "properties": {"threshold shift": {"bar": "missed, with differences between layers 0.32 V off, where 0.25 was allowed and predicting no change gives 0.44, and two of three measured positive shifts not reproduced", "least_change_taken_as_resolved": "0.75 V"}}}, "limits": "There is no silicon channel, gate metal or fixed charge, and the layer was put at the interface by hand. The potentials have no explicit long-range electrostatics. PET-MAD's energies favour large dipoles more than r²SCAN's do, so it probably exaggerates differences between layers. The slab's free faces can set its gap. The melt's height is fixed by an assumed volume for each oxide, which the added thickness mostly repeats.", "caution": "Some of these results are doubtful; see the notes after them.", "zero_of_the_shifts": "The blank only adds HfO₂ to HfO₂, which should shift nothing, yet its vacuum step lies 0.26 ± 0.05 V from that of the stack with no layer, for an unknown cause. So the zero of these shifts is unsure by about that much, and those from the blank were mostly more negative than the measured ones.", "cells": 128, "threshold_shift_V": {"mean": -0.667, "standard_error": 0.075}, "added_thickness_angstrom": {"mean": 2.691, "standard_error": 0.024}, "slab_gap_r2SCAN_plus_HSE06_opening_eV": {"mean": 4.975, "standard_error": 0.041}, "energy_per_cation_from_crystalline_oxide_eV": {"mean": -0.51, "standard_error": 0.031}, "single_cells_shifts_V": [1.14, -0.86, 0.1, -1.16, -1.03, 1.53, -0.82, 1.58, -1.11, -0.28, 0.34, -0.14, -1.56, -0.5, 0.06, -0.57, -1.86, -0.89, -0.64, -0.52, -1.03, -0.13, -0.45, -0.62, -0.98, -0.08, -3.37, -2.07, -0.65, 0.43, -0.26, -0.69, -1.07, 0.2, 0.39, -1.54, -0.14, -0.6, -0.18, -1.98, -0.4, -0.81, -1.06, -0.78, -2.07, -0.3, 0.77, 0.6, 0.41, 0.14, -0.49, -1.12, -1.28, -1.0, -0.95, -1.19, -0.58, -1.53, -0.58, -1.51, -0.41, 0.12, 0.21, -0.81, -0.56, -0.49, 0.05, -0.9, -0.9, -2.19, -0.65, 0.14, -0.06, -0.13, -2.54, -1.96, -0.14, -1.13, -0.91, -0.55, -1.84, 1.12, -1.67, -0.53, -0.63, 0.1, -1.45, -2.33, -1.09, 0.04, -1.77, -1.89, 1.16, -0.37, -1.08, -0.26, -2.63, -1.96, -0.5, -0.84, -2.16, -1.54, -0.37, -1.52, -0.15, -0.16, 0.17, -0.02, 0.12, -1.0, -0.11, -0.86, -0.85, -0.68, -0.22, -0.15, -0.53, -0.04, -0.98, -0.82, -0.4, -0.12, -0.6, -1.43, -0.63, -2.42, 0.36, -0.23], "report": "Means over 128 cells, each ± its standard error. Learned potentials melted, quenched and relaxed them, and r²SCAN relaxed their middles further.\nThreshold shift from the blank: −0.67 ± 0.08 V. Single cells scatter by 0.85 V, with quartiles of −1.09, −0.60 and −0.14 V.\nThat is a dipole of −0.24 ± 0.03 D for each added cation, counted positive where the hafnia's side is positive.\nFrom the stack with no layer, the shift would be −0.40 ± 0.08 V. The check against measurements didn't settle which zero is better.\nFormal ionic charges on the same atoms, with no electronic screening, would give −0.46 ± 0.31 V from the blank.\nIn 4 of the cells, HSE06 at fixed atoms moves the shift by +0.01 ± 0.01 V. That isn't included.\nNo measured shift was compared for Ba.\nMeasured with Dy alone, in other stacks: about −0.25 V from a 1 nm cap, of which an unknown share reached the interface (Van Elshocht et al., Journal of Vacuum Science and Technology B 27, 209, 2009).\nBa: effective coordination number 5.5, with Ba–O bonds of 2.73 Å. Of its oxygens, 62% also bind Si and 41% Hf. Its depths have a standard deviation of 1.8 Å.\nDy: effective coordination number 5.2, with Dy–O bonds of 2.26 Å. Of its oxygens, 45% also bind Si and 58% Hf. Its depths have a standard deviation of 2.0 Å.\nAgainst the stack with no layer, Si–O–Si bridges change by −2.1 ± 0.2 a cell, and oxygens on just one Si by +4.4 ± 0.4. Against the blank, whose HfO₂ itself opens about two bridges, they change by −0.1 ± 0.2 and +0.3 ± 0.4.\nThickness added to the stack with no layer: +2.69 ± 0.02 Å. The melt was held 2.82 Å taller, by an assumed 38.8 Å³ for each added cation with its oxygen, so this thickness mostly repeats an input.\nGap of the whole slab: 4.97 ± 0.04 eV, against 5.09 in the blank. It is r²SCAN's mean of 3.92 eV, plus the 1.05 eV that HSE06 adds in 4 of the cells.\nIn r²SCAN the highest filled state lies 94% on O, with 21% in the two unmelted outer layers. In r²SCAN the lowest empty state lies 49% on O, 40% on Hf, 6% on Si, with 64% in the two unmelted outer layers. A state's shares are as our DFT code divides it among the atoms, and another division would give other shares.\nEnergy to take in a cation from BaO (space group 225, relaxed in r²SCAN in VASP) and Dy₂O₃ (space group 206, relaxed in r²SCAN in VASP): −0.51 ± 0.03 eV. It includes what the fast quench leaves in the glass.\nThe learned potential is poor for open 4f shells, so it melted Y in place of Dy, and only the DFT relaxation tells the two apart. There Dy is trivalent, with its 4f electrons held in the core, so their levels are left out of the gap.\nr²SCAN's root mean square force on the melted atoms was 0.20 eV/Å before it relaxed them. The largest force left in a cell has a median of 0.11 eV/Å, and is at most 1.22.", "notes_on_the_results": {"known_limit": "Where our DFT code holds a lanthanide's 4f shell in the core, it uses pslibrary's PAW files with an added f projector. That projector was set by agreement with VASP, so a repeat in VASP isn't wholly independent. "}, "run_times": ["melt and quench of 2 cells with the learned potential PET-MAD, 64 runs (163 atoms): 2,041 to 4,757 s each on 4 vCPUs (AMD EPYC, Intel Xeon).", "r²SCAN relaxation in our DFT code, 128 runs (163 atoms): 119 to 1,450 s each on 16 vCPUs (AMD EPYC, Intel Xeon).", "HSE06 single point in our DFT code, 4 runs (163 atoms): 458 to 1,595 s each on 16 vCPUs (AMD EPYC, Intel Xeon)."]}